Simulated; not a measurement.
{"formula": "KNiIrCl6", "space_group": "P312", "property": "effective masses", "method": {"name": "r²SCAN+U+rVV10 without spin–orbit coupling or phonons, as the bare bands' conductivity masses, averaged over each edge's carriers at 300 K", "program": "The DFT code and BoltzTraP2 26.3.1"}, "notes": ["A carrier's mass is the harmonic mean over directions.", "The distance to the next band is the least at one k-point, among the states within 0.1 eV of the edge.", "A density-of-states mass is that of one band with both spins which would hold as many carriers.", "Spin–orbit coupling on its heavy atoms can change the masses markedly.", "The moments are held in their order, which a real crystal may have lost at 300 K. Another order, even of nearly the same energy, can halve or double a heavy mass.", "These masses can depend strongly on the U, and with the same U two codes differed by a quarter in one of our tests. Real carriers in such a crystal may hop as small polarons, which are left out.", "The remaining notes are on the crystal's structure and ground state.", "In our tests on five chlorides and bromides, the gap in r²SCAN with a U was up to 1.5 eV too narrow.", "With spin–orbit coupling a gap in r²SCAN+U+rVV10 is usually too narrow, so it needn't be nearer the real one than the gap without.", "r²SCAN+U+rVV10 can choose the wrong magnetic order, or give one to a crystal that really has none."], "caution": "Some of these results are doubtful; see the notes after them.", "values": {"electron_mass_mₑ": 17, "electron_masses_by_direction_mₑ": {"in the ab plane": 24, "along c": 11}, "electron_density_of_states_mass_mₑ": 11, "effective_density_of_conduction_states_at_300_K_per_cm3": 8.7e+20, "conduction_bottom_at": "L", "distance_to_the_next_conduction_band_of_its_spin_eV": 0.0, "distance_to_the_conduction_bottom_of_the_other_spin_eV": 0.22, "hole_mass_mₑ": 6.3, "hole_masses_by_direction_mₑ": {"in the ab plane": 5.8, "along c": 7.6}, "hole_density_of_states_mass_mₑ": 8.1, "effective_density_of_valence_states_at_300_K_per_cm3": 5.8e+20, "valence_top_at": "M", "distance_to_the_next_valence_band_of_its_spin_eV": 0.01, "distance_to_the_valence_top_of_the_other_spin_eV": 0.01}, "structure": {"cell": {"a": 6.141, "c": 6.929}, "sites": [["K", "1a", 0, 0, 0], ["Ni", "1d", "1/3", "2/3", 0.5], ["Ir", "1f", "2/3", "1/3", 0.5], ["Cl", "6l", 0.3639, 0.0071, 0.3077]], "relaxed_in": "r²SCAN+U+rVV10 (U = 2.4 eV on Ni)", "starting_structure": "a calculated one from the Alexandria database"}, "ground_state": {"method": "r²SCAN+U+rVV10", "program": "dft", "energy_above_hull_meV_per_atom": 22, "magnetic_order": "ferromagnetic", "kind_of_order_is_decided_in_this_method": false}, "notes_on_the_results": {"notes": ["The remaining notes are on the crystal's structure and ground state.", "The magnetic order is undecided, since the lowest states are too close to rank with confidence.", "The gap depends on the order: in r²SCAN+U+rVV10 and on the same k-points, another state, with opposed spins and no net moment, has a gap that is 0.05 eV wider."], "on_the_method": {"known_error": "We have no test on magnets or on bands as narrow as its electrons' and holes', whose masses depend strongly on the functional and the U, and whose real carriers often hop as small polarons."}}, "run_times": {"this_property": ["r²SCAN+U+rVV10 single point with band energies, 5 runs (9 atoms, 192 k-points, spin-polarised): from 15 s (bands at 40 k-points) to 46 s (bands at 320 k-points) on 16 vCPUs (Intel Xeon), summing to 2.7 min.", "BoltzTraP2, band interpolation and Boltzmann transport (9 atoms, 12 bands, 406 irreducible k-points): 6 s on 4 vCPUs (AMD EPYC).", "Together these used 44 vCPU-minutes."]}}